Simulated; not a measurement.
{"formula": "CsInF4·2H2O", "space_group": "C2/c", "property": "orbital make-up of the electronic states", "method": {"name": "r²SCAN, with Löwdin's projections of the states", "program": "our DFT code", "known_error": "In our tests on 61 crystals, our DFT code and VASP agreed within 0.05 eV on a centre and 1 point on a share nine times in ten, but another choice of orbitals often changes a share by 10 to 60% of itself, and typically moves a centre by 0.1 eV, or by 0.3 for an early metal's d and 0.7 for a metal's p."}, "notes": ["Our DFT code projects the states on free atoms' orbitals, made orthogonal by Löwdin's method, and our own script averages over energy, so counts and shares are approximate.", "A shell's centre is the mean energy of the middle 80% of its filled states, over all its element's atoms, and its marks are the means around their 10% and 90% points. Its count includes its share of the bonds, so a formally empty shell has one too.", "What a shell has below the lowest energy that is counted, as in the 2s bands of N, O and F, is left out, so its count can be short.", "Energies are from the valence-band top, and states are counted down to −12 eV, or −17 for Cs 5p and In 5s. A shell may have gaps between its marks, so its centre is a mean and needn't be a level. Weight in a distant band can pull a mark far out, and the centre too.", "The shares of the highest filled and the lowest empty state are means over any states that are degenerate with them. Those within 0.3 eV can differ, since a flatter band nearby can outweigh that state.", "The empty d shell of Cs isn't projected on, so the other atoms' shares take in part of that weight.", "These states are calculated without spin–orbit coupling, which would split Cs 5p and In 5p.", "The remaining notes are on the crystal's structure and ground state.", "The gap in r²SCAN is typically 20 to 30% too narrow, by our tests."], "caution": "Some of these results are doubtful; see the notes after them.", "structure": {"cell": {"a": 12.264, "b": 6.842, "c": 9.277, "beta": 124.09}, "sites": [["Cs", "4e", 0, 0.2223, 0.25], ["In", "4c", 0.25, 0.25, 0], ["O", "8f", 0.1303, 0.3585, 0.7343], ["H", "8f", 0.0512, 0.2796, 0.6506], ["H", "8f", 0.1743, 0.4021, 0.6762], ["F", "8f", 0.0781, 0.1653, 0.9751], ["F", "8f", 0.2344, 0.4726, 0.5785]], "relaxed_in": "r²SCAN", "starting_structure": "a calculated one from the Open Quantum Materials Database"}, "values": {"filled_shells": {"Cs 5p": {"electrons_per_atom": 6.0, "centre_eV": -4.21, "lower_mark_eV": -4.4, "upper_mark_eV": -3.1}, "In 5s": {"electrons_per_atom": 0.5, "centre_eV": -4.22, "lower_mark_eV": -5.0, "upper_mark_eV": -2.5}, "In 5p": {"electrons_per_atom": 0.6, "centre_eV": -2.57, "lower_mark_eV": -4.3, "upper_mark_eV": -1.3}, "O 2p": {"electrons_per_atom": 5.0, "centre_eV": -2.64, "lower_mark_eV": -6.2, "upper_mark_eV": -0.2}, "H 1s": {"electrons_per_atom": 0.3, "centre_eV": -5.73, "lower_mark_eV": -6.3, "upper_mark_eV": -3.2}, "F 2p": {"electrons_per_atom": 5.7, "centre_eV": -1.1, "lower_mark_eV": -3.0, "upper_mark_eV": -0.4}}, "shares_within_0.3_eV_of_the_valence_band_top_percent": {"O 2p": 62, "F 2p": 34, "the rest": 3}, "shares_within_0.3_eV_of_the_conduction_band_bottom_percent": {"In 5s": 27, "H 1s": 7, "F 2p": 7, "O 2p": 2, "the rest": 56}, "shares_of_the_highest_filled_state_percent": {"O 2p": 58, "F 2p": 39, "the rest": 3}, "shares_of_the_lowest_empty_state_percent": {"In 5s": 25, "H 1s": 7, "F 2p": 6, "O 2p": 2, "the rest": 60}}, "ground_state": {"method": "r²SCAN", "program": "our DFT code", "energy_above_hull_meV_per_atom": 0, "magnetic_order": "none"}, "notes_on_the_results": {"notes": ["The highest energy at which Cs 5p holds most of the states is −4.03 eV, with no empty range between that and the next filled states.", "The rest of the states lies in shells that aren't named, such as most elements' outer s, or in no orbital, as between the atoms. At the conduction-band bottom it is so large that the named shells are a poor description. Most metals' empty p shells aren't projected on, so their neighbours' counts and shares take in part of that weight."]}, "run_times": {"this_property": ["Our DFT code, r²SCAN single point with density of states (24 atoms, 5×5×5 k-mesh, 10×10×10 k-mesh for the density of states): 77 s on 16 vCPUs (Intel Xeon)."]}}